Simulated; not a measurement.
{"formula": "Ag3FeV2O8", "space_group": "C2/c", "property": "dielectric response", "method": {"name": "r²SCAN+U (U = 2.5 eV on Fe and 1 eV on V) finite displacements for the vibrations and the Born charges, by forces and Berry phases, and HSE06 perturbation theory for the electronic permittivity, at 0 K, in its magnetic order and averaged over that order's domains", "program": "dft", "known_error": "In our tests of this method on magnetic insulators in which HSE06 gave a value, most of them with a U, the electronic permittivity was typically 5% from the measured one (12 crystals, whose mean errors reached 10%), and the static one typically 7% (15, many measured at room temperature, whose mean errors reached 21%)."}, "notes": ["Perturbation theory here doesn't take r²SCAN with spin, so the electronic permittivity is HSE06's, on the same structure.", "The indices and the reflectance, at normal incidence, hold well below the gap and above the vibrations, and the polarisability is by Clausius and Mossotti's relation. A single permittivity is a mean over directions, and the single index and the reflectance follow from the mean electronic permittivity. The principal indices are listed lowest first, and the birefringence is their spread.", "Tensors have x along a and y in the plane of a and b, and a Born tensor is that of the atom at its site's listed position, with a row for each direction of the field. An element's sites are numbered in the structure's order.", "The listed frequencies are harmonic, at Γ and transverse, with each degenerate set given once. Stability away from Γ wasn't calculated.", "The remaining notes are on the crystal's structure and ground state.", "In our tests on oxides, the gap in r²SCAN with a U missed measured ones by 0.5 eV on average, and was about as often too wide as too narrow.", "r²SCAN+U can choose the wrong magnetic order, or give one to a crystal that really has none."], "structure": {"cell": {"a": 9.834, "b": 5.068, "c": 14.479, "beta": 95.15}, "sites": [["Ag", "4e", 0, 0.0375, 0.25], ["Ag", "8f", 0.1575, 0.444, 0.6484], ["Fe", "4a", 0, 0, 0], ["V", "8f", 0.1674, 0.4645, 0.8972], ["O", "8f", 0.0562, 0.1914, 0.8851], ["O", "8f", 0.1094, 0.3227, 0.4751], ["O", "8f", 0.1658, 0.1398, 0.0734], ["O", "8f", 0.1647, 0.3708, 0.2952]], "relaxed_in": "r²SCAN+U (U = 2.5 eV on Fe and 1 eV on V)", "starting_structure": "a measured one from the Crystallography Open Database"}, "values": {"static_permittivity": 14.8, "electronic_permittivity": 4.91, "ionic_permittivity": 9.84, "refractive_index": 2.22, "principal_refractive_indices": [2.212, 2.212, 2.226], "birefringence": 0.014, "reflectance_below_the_gap": 0.143, "electronic_polarisability_Å3_per_formula_unit": 24.3, "static_permittivity_tensor": [[17.7, 0, -3.0], [0, 13.8, 0], [-3.0, 0, 12.8]], "electronic_permittivity_tensor": [[4.95, 0, 0.01], [0, 4.89, 0], [0.01, 0, 4.89]], "born_charges_e": [{"site": "Ag1", "mean": 1.27, "tensor": [[1.08, 0, 0.21], [0, 1.37, 0], [0.24, 0, 1.34]]}, {"site": "Ag2", "mean": 1.29, "tensor": [[1.18, 0.08, 0.01], [-0.03, 1.25, -0.04], [0.04, 0.08, 1.44]]}, {"site": "Fe", "mean": 4.77, "tensor": [[5.51, 0.31, 0.21], [-0.5, 4.74, -1.29], [-0.22, 0.85, 4.07]]}, {"site": "V", "mean": 4.48, "tensor": [[4.84, -0.07, -0.17], [0.09, 4.5, -0.14], [-0.24, -0.36, 4.1]]}, {"site": "O1", "mean": -2.29, "tensor": [[-2.43, -1.36, 0.08], [-1.31, -2.92, 0.35], [0.22, 0.21, -1.51]]}, {"site": "O2", "mean": -2.23, "tensor": [[-1.78, -1.23, 0.85], [-1.14, -2.67, 1.1], [0.95, 1.52, -2.24]]}, {"site": "O3", "mean": -2.4, "tensor": [[-4.09, 0.44, -1.14], [0.58, -1.56, 0.2], [-1.08, -0.06, -1.55]]}, {"site": "O4", "mean": -1.87, "tensor": [[-1.02, 0.2, 0.17], [0.15, -1.65, -1.01], [0.1, -1.09, -2.95]]}], "infrared_active_frequencies_cm-1": [22, 31, 37, 64, 71, 76, 79, 96, 105, 113, 132, 145, 159, 171, 196, 212, 219, 219, 234, 243, 249, 253, 286, 300, 302, 303, 326, 333, 374, 376, 404, 417, 428, 442, 688, 694, 743, 743, 780, 837, 850, 879], "permittivity_that_each_adds": [0.25, 1.5, 0.19, 0.08, 0.02, 0.07, 0.65, 0.07, 0.19, 0.02, 0.12, 0.56, 0.07, 0.08, 0.0, 0.15, 0.27, 0.2, 0.74, 0.03, 1.52, 0.0, 0.31, 0.02, 0.34, 0.1, 0.06, 0.04, 0.12, 0.0, 0.09, 0.08, 0.17, 0.0, 0.44, 0.19, 0.29, 0.24, 0.44, 0.06, 0.02, 0.03], "other_optical_frequencies_cm-1": [29, 48, 55, 57, 71, 74, 76, 78, 97, 140, 147, 152, 173, 177, 180, 202, 207, 226, 228, 296, 310, 346, 353, 354, 355, 357, 372, 398, 400, 402, 407, 689, 695, 736, 736, 837, 845, 862, 866], "highest_polar_longitudinal_frequency_cm-1": 913}, "ground_state": {"method": "r²SCAN+U", "program": "dft", "energy_above_hull_meV_per_atom": 0, "magnetic_order": "antiferromagnetic"}, "notes_on_the_results": {"notes": ["Of the 9.84 that the ions add to the mean permittivity, 1.52 comes from the vibration at 249 cm⁻¹ (kinetic energy 57% Fe and 36% O) and 1.50 from that at 31 cm⁻¹ (72% Ag and 13% O). The lowest vibration that adds 0.1 or more is at 22 cm⁻¹ (51% Ag, 21% O, 17% V and 11% Fe), and adds 0.25. The polar vibrations' mean frequency, weighted by what each adds and taken over inverse squares, is 63 cm⁻¹.", "The lowest optical vibration's kinetic energy is 51% Ag, 21% O, 17% V and 11% Fe, and the highest one's 78% O and 21% V.", "The structure's symmetry forbids piezoelectricity.", "For comparison, the crystal was relaxed again and calculated wholly in PBEsol, with a U of 3.5 eV on Fe and 2.4 eV on V. Its volume there is 1.4% smaller, and its space group is P-1. Its gap on the k-mesh is then 1.36 eV. That gives a mean electronic permittivity of 6.76 and no firm static one, with the lowest vibration at 16 cm⁻¹. That relaxation, and any run in PBEsol with phonons or Berry phases, count in this record's times, but not in its values."]}, "run_times": {"this_property": ["r²SCAN+U finite-difference Γ-point phonons with their ground state (56 atoms, 24 k-points, spin-polarised): 2.3 h on 16 vCPUs (Intel Xeon).", "r²SCAN+U single point with Berry-phase polarisation, 85 runs (56 atoms, 48 k-points, spin-polarised): 80 s to 4.3 min each on 16 vCPUs, summing to 3.7 h.", "HSE06 single point (56 atoms, 6 k-points, spin-polarised): 1.8 min on 16 vCPUs (Intel Xeon).", "HSE06 DFPT permittivity and Born charges with their ground state (56 atoms, 6 k-points, further k-points of its own for the field's response, spin-polarised): 36 min on 32 vCPUs (Intel Xeon).", "PBEsol+U single point, 2 runs (56 atoms, spin-polarised): 25 s (16 k-points) and 51 s (60 k-points) on 16 vCPUs (AMD EPYC).", "PBEsol+U relaxation (56 atoms, 16 k-points, spin-polarised, 11 steps): 62 s on 16 vCPUs (AMD EPYC).", "PBEsol+U single point with band energies, 2 runs (56 atoms, 60 k-points, spin-polarised): 95 s (bands at 46 k-points) and 2.5 min (bands at 72 k-points) on 16 vCPUs (AMD EPYC).", "PBEsol+U DFPT Γ-point phonons, permittivity and Born charges with their ground state (56 atoms, 36 k-points, further k-points of its own for the field's response, spin-polarised): 1.8 h on 16 vCPUs (Intel Xeon).", "Together these used 145 vCPU-hours."]}}